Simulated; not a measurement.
{"formula": "Sr2CuIO6", "space_group": "I4/m", "property": "electric field gradients and quadrupole couplings", "method": {"name": "r²SCAN", "program": "dft", "known_error": "In our tests on 74 crystals, none a known magnet or with a U, 83 quadrupole couplings lay typically 10% from the measured ones, but small ones can be far off, and in four salts with nearly degenerate d orbitals Fe's Mössbauer splittings were mostly 1.6 to 3 times too large."}, "notes": ["The gradients are for atoms at rest. Vzz is the tensor's principal value of largest size. A coupling is the size of eQVzz/h, for the isotope's tabulated quadrupole moment Q (Stone, IAEA, INDC(NDS)-0833, 2021). A site's number counts its element's sites in the structure's order.", "Spin–orbit coupling is left out, which can move the gradients at and beside I. In our tests it moved some heavy elements' by next to nothing, and Bi's in Bi₂Se₃ by over half.", "The gradients are those of the magnetic state, whose order, uneven filling of the orbitals or slight distortion can give a site a gradient or an asymmetry that the structure's symmetry forbids. Where it makes a site's atoms differ, the largest is given. An NQR line leaves out the hyperfine field of that order, which would split it.", "The remaining notes are on the crystal's structure and ground state.", "Without a U, r²SCAN can turn an insulating oxide or halide with moments into a metal.", "r²SCAN can give a metal moments that are too large, or that the real one lacks, and can choose the wrong order."], "caution": "Some of these results are doubtful; see the notes after them.", "structure": {"cell": {"a": 5.593, "c": 8.221}, "sites": [["Sr", "4d", 0, 0.5, 0.25], ["Cu", "2a", 0, 0, 0], ["I", "2b", 0, 0, 0.5], ["O", "4e", 0, 0, 0.2648], ["O", "8h", 0.2172, 0.3019, 0]], "relaxed_in": "r²SCAN", "starting_structure": "a calculated one from the Open Quantum Materials Database"}, "values": {"sites": {"Sr": {"Vzz_1e21_V_per_m2": -3.95, "asymmetry": 0.0, "isotope": "87Sr", "quadrupole_coupling_size_MHz": 29.1, "highest_NQR_line_MHz": 4.85}, "Cu": {"Vzz_1e21_V_per_m2": -1.13, "asymmetry": 0.0, "Vzz_axis": "along c (towards a neighbouring O)", "isotope": "63Cu", "quadrupole_coupling_size_MHz": 6.03, "highest_NQR_line_MHz": 3.02}, "I": {"Vzz_1e21_V_per_m2": -1.58, "asymmetry": 0.0, "isotope": "127I", "quadrupole_coupling_size_MHz": 26.2, "highest_NQR_line_MHz": 7.87}, "O1": {"Vzz_1e21_V_per_m2": 13.7, "asymmetry": 0.0, "isotope": "17O", "quadrupole_coupling_size_MHz": 8.5, "highest_NQR_line_MHz": 2.55}, "O2": {"Vzz_1e21_V_per_m2": 14.2, "asymmetry": 0.03, "isotope": "17O", "quadrupole_coupling_size_MHz": 8.78, "highest_NQR_line_MHz": 2.63}}}, "ground_state": {"method": "r²SCAN", "program": "dft", "energy_above_hull_meV_per_atom": 73, "magnetic_order": "ferromagnetic", "kind_of_order_is_decided_in_this_method": false}, "notes_on_the_results": {"notes": ["At Cu, a coarser mesh of k-points changes the gradient by 8%.", "By Löwdin's projections, Cu's d orbitals hold 9.58 electrons, and dxy + dx²−y² − (dxz + dyz)/2 − dz² is −0.10, with z along the axis of Vzz. These counts move charge from anions to cations, so they compare only between sites with like neighbours, and to about 0.03 electron. A positive imbalance makes Vzz more positive, but uneven p orbitals, which aren't counted, often outweigh it.", "At Sr, I, O1 and O2, a coarser mesh of k-points may change the gradient by up to a quarter, or by 0.04 × 10²¹ V/m² where it is small.", "The remaining notes are on the crystal's structure and ground state.", "The magnetic order is undecided, since no order with opposed spins was tried."]}, "run_times": {"this_property": ["r²SCAN single point with electric field gradients, 2 runs (10 atoms, spin-polarised): 59 s (15×15×15 k-mesh) and 67 s (12×12×12 k-mesh) on 16 vCPUs.", "r²SCAN single point (10 atoms, 9×9×9 k-mesh, spin-polarised): 14 s on 16 vCPUs (AMD EPYC).", "Together these used 37 vCPU-minutes."]}}